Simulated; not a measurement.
{"formula": "Rb3Mn2Cl2F5", "space_group": "I4/mmm", "property": "relaxed structure and formation energy", "method": {"name": "r²SCAN+U (U = 1.7 eV on Mn)", "program": "dft", "known_error": "On oxides and halides with a U in our tests, it missed measured formation enthalpies by 0.03 eV per atom and volumes by 1% on average. Its competing phases and elements may have used any of our builds. Put on one zero, their energies agreed within 0.13 meV per atom in nine of ten, but about one magnetic run in fifty ended in another state."}, "notes": ["A learned potential took the relaxation's first steps, and DFT finished it. No distortion of lower symmetry was looked for, except any that an order of spins or orbitals brings, so the crystal may be unstable against one.", "The hull is built from a list of measured and predicted phases of these elements, in the same method. Most of those were relaxed by a learned potential and then loosely by DFT, which in a few left the potential's cell as it was.", "The energies of the metals with a U, and of O₂, F₂ and Cl₂, each have a shift that is fitted to measured formation enthalpies.", "In our tests on fluorides of Cr and Co, the method favoured the metal's higher valence by about 0.2 eV per metal atom, which bears on the energy above the hull.", "A label such as Rb1 counts that element's sites, in the structure's order.", "The formation energy is relative to bcc Rb, Mn's fitted energy, Cl₂'s fitted energy and F₂'s fitted energy.", "Our list of phases has no other structure of this formula, so none was compared.", "Its gap is called direct or indirect in the zone of the magnetic cell, which is twice as large as the crystal's primitive cell and folds its bands.", "In our tests on five chlorides and bromides, the gap in r²SCAN with a U was up to 1.5 eV too narrow. We have tested no fluoride, whose gap may be several eV too narrow.", "r²SCAN+U can choose the wrong magnetic order, or give one to a crystal that really has none."], "values": {"formation_energy_eV_per_atom": -2.736, "energy_above_hull_meV_per_atom": 16, "band_gap_eV": 4.7, "gap_is_direct": false, "least_direct_gap_eV": 4.81, "density_g_per_cm3": 3.82, "volume_Å3_per_atom": 19.29, "magnetic_order": "antiferromagnetic", "kind_of_order_is_decided_in_this_method": true, "net_moment_μB_per_formula_unit": 0.0, "dimensions_of_bonding": 3, "is_polar": false, "nearest_neighbours_Å": {"Mn–F": 2.08, "Mn–Cl": 2.53, "Rb–F": 2.99}, "neighbours": {"Rb1": "12 F (8 at 2.99 and 4 at 3.10 Å) [RbF₁₂ cuboctahedron]", "Rb2": "4 F at 3.00 Å and 5 Cl (4 at 3.14 and 1 at 3.38 Å)", "Mn": "5 F (1 at 2.08 and 4 at 2.19 Å) and 1 Cl at 2.53 Å [MnF₅Cl octahedron]", "Cl": "1 Mn at 2.53 Å and 5 Rb (4 at 3.14 and 1 at 3.38 Å)", "F1": "2 Mn at 2.08 Å (180° apart) and 4 Rb at 3.10 Å", "F2": "2 Mn at 2.19 Å (177° apart) and 4 Rb (2 at 2.99 and 2 at 3.00 Å)"}, "shortest_distances_of_other_pairs_Å": {"Rb–Mn": 3.69}, "lowest_mixture_of_other_formulas": [{"formula": "RbMnF3", "space_group": "Pm-3m", "share_of_atoms": 0.694, "formation_energy_eV_per_atom": -3.043, "structure_is_from": "the Materials Project"}, {"formula": "Rb2MnCl4", "space_group": "I4/mmm", "share_of_atoms": 0.194, "formation_energy_eV_per_atom": -2.02, "structure_is_from": "the Materials Project"}, {"formula": "RbCl", "space_group": "Fm-3m", "share_of_atoms": 0.111, "formation_energy_eV_per_atom": -2.213, "structure_is_from": "the Materials Project"}], "energy_above_that_mixture_meV_per_atom": 16}, "structure": {"cell": {"a": 4.378, "c": 24.155}, "sites": [["Rb", "2a", 0, 0, 0], ["Rb", "4e", 0, 0, 0.1691], ["Mn", "4e", 0, 0, 0.4137], ["Cl", "4e", 0, 0, 0.3091], ["F", "2b", 0, 0, 0.5], ["F", "8g", 0, 0.5, 0.0843]], "relaxed_in": "r²SCAN+U (U = 1.7 eV on Mn)", "before_relaxation": {"source": "a calculated one from the Alexandria database", "space_group": "I4/mmm", "cell": {"a": 4.438, "c": 24.667}, "sites": [["Rb", "2a", 0, 0, 0], ["Rb", "4e", 0, 0, 0.1707], ["Mn", "4e", 0, 0, 0.4141], ["Cl", "4e", 0, 0, 0.3106], ["F", "2b", 0, 0, 0.5], ["F", "8g", 0, 0.5, 0.0847]]}}, "notes_on_the_results": {"notes": ["Through its 1 Cl and 5 F, Mn shares corners with 5 Mn (Mn–F–Mn 177 to 180°). That count leaves out Rb.", "The relaxed crystal is itself among the listed phases, one from Alexandria.", "Occupations of the d shells' natural orbitals, out of 1 for each spin, with U = 1.7 eV on Mn: Mn, majority 1.00 × 3, 0.99 × 2 and minority 0.08, 0.07, 0.02 × 3."]}, "run_times": {"relaxation_and_ground_state": ["The learned potential PET-OMat, first guess at the structure, which DFT may not use (12 atoms): 9 s on 4 vCPUs (AMD EPYC).", "r²SCAN+U single point, 11 runs (spin-polarised): from 7 s (12 atoms, 49 k-points, light settings) to 33 s (24 atoms, 32 k-points, light settings) on 4 vCPUs (Intel Xeon), summing to 2.7 min.", "r²SCAN+U single point, 3 runs (24 atoms, spin-polarised): from 5 s (36 k-points, light settings) to 11 s (100 k-points) on 16 vCPUs (AMD EPYC), summing to 22 s.", "r²SCAN+U relaxation (12 atoms, 49 k-points, spin-polarised, 6 steps): 19 s on 4 vCPUs (Intel Xeon).", "r²SCAN+U single point with band energies, 2 runs (24 atoms, 100 k-points, spin-polarised): 12 s (bands at 18 k-points) and 44 s (bands at 49 k-points) on 16 vCPUs.", "Together these used 33 vCPU-minutes."]}}